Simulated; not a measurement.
{"material": "amorphous SiO₂/largely crystalline HfO₂ with an oxide layer of 75% Mg and 25% Y", "family": "dipole layers between amorphous silica and largely crystalline hafnia", "design": {"dopant": "Mg", "codopant": "Y", "share": 25}, "added_cations_1e14_per_cm2": {"Mg": 5.44, "Y": 1.81}, "method": "Learned potentials made this structure. NEP89 quenched the two films, and PET-MAD relaxed them, and then, with every mass set to 25 u, melted the middle of the stack at 5000 K, held it at 3200 K for 4.5 ps, cooled it to 1400 K in 9 ps and then to 100 K, and relaxed it. r²SCAN at 500 eV (PAW, Γ point, dipole correction) then relaxed it for up to 12 steps, towards 0.12 eV/Å. Atoms tagged 0 stayed where the potentials put them, and those tagged 2 moved as one body. The undoped stacks' and crystalline oxides' values were calculated beforehand in the DFT code, with the same PAW files. A threshold shift is the vacuum step of a blank, which is the same stack with a layer of HfO₂, less this stack's.", "check_against_measurements": "This method missed its check: for six elements, differences between mean shifts were 0.32 V off, where 0.25 was allowed and predicting no change gives 0.44. That supports a large change's direction, and not its size. The other quantities are unchecked. Measured with Y alone, in other stacks: −0.14 V for 0.1 nm of its oxide, and −0.22 V for 0.7 nm (Zheng et al., IEEE Transactions on Electron Devices, 2022).", "limits": "There is no silicon channel, gate metal or fixed charge, and the layer was put at the interface by hand. The potentials have no explicit long-range electrostatics. PET-MAD's energies favour large dipoles more than r²SCAN's do, so it probably exaggerates differences between layers. The slab's free faces can set its gap. The melt's height is fixed by an assumed volume for each oxide, which the added thickness mostly repeats.", "note": "This is one small glass. Its step scatters from glass to glass by 0.6 to 1.2 V, depending on the layer, so only the mean of many is a prediction. A state's shares are as the DFT code divides it among the atoms, and another division would give other shares.", "zero_of_the_shifts": "The blank only adds HfO₂ to HfO₂, which should shift nothing, yet its vacuum step lies 0.26 ± 0.05 V from that of the stack with no layer, for an unknown cause. So the zero of these shifts is unsure by about that much, and those from the blank were mostly more negative than the measured ones.", "threshold_shift_of_all_cells_V": {"mean": -0.3, "standard_error": 0.068, "cells": 128, "mean_from_the_stack_with_no_layer": -0.035}, "r2SCAN": {"vacuum_step_hafnia_less_silica_eV": -1.004, "slab_gap_eV": 4.407, "highest_filled_state_shares": {"Si": 0.0, "O": 0.95, "Hf": 0.04, "Mg": 0.0, "Y": 0.0}, "lowest_empty_state_shares": {"Si": 0.04, "O": 0.55, "Hf": 0.27, "Mg": 0.06, "Y": 0.08}, "threshold_shift_V": -0.69, "largest_force_left_eV_per_angstrom": 0.06, "dopants": {"Mg": {"effective_coordination_number": 4.26, "oxygen_bond_angstrom": 1.999, "share_of_its_oxygens_on_Si": 0.55, "share_of_its_oxygens_on_Hf": 0.73}, "Y": {"effective_coordination_number": 4.26, "oxygen_bond_angstrom": 2.232, "share_of_its_oxygens_on_Si": 0.44, "share_of_its_oxygens_on_Hf": 0.67}}, "Si_O_Si_bridges": 38, "oxygens_on_one_Si": 21, "O_O_bonds": 0}, "structure_from_the_learned_potentials": {"cell_angstrom": [10.5, 10.5, 28.0], "elements": "Si O O O O O Si O O O O O Si Si O Si O O O Si O O O Si O Si Si Si O O Si Si O Si Si Si O O O Si Si O Si O O Si O O O O O Si O Si O O O O Si O Si O Si O O O O O O O O O O O O O O O Hf Hf O O O O O Hf Hf Hf Hf O O O O O O O Hf O Hf Hf O Hf O Hf Hf O O O O O Hf O O O O O O Hf O O O Hf O O Hf Hf O Hf O O Hf O Hf Hf O Hf O O O O O O Hf Hf Mg O O O Mg Mg O Mg Mg Mg O O O Y O Y O", "tags": "11011111001111111000010010000111011000100000100000101010101000101110011111122212122121211121221121222221222111211212211212111112221221221112221111111111111111111", "positions_angstrom": [[10.404, 10.093, 15.877], [2.94, 2.125, 15.131], [5.498, 1.942, 7.64], [6.451, 7.595, 13.804], [9.652, 10.137, 11.716], [3.609, 8.032, 9.668], [2.566, 6.903, 9.207], [1.351, 7.47, 12.22], [8.62, 5.064, 6.541], [3.021, 6.167, 7.847], [5.752, 1.834, 11.592], [8.611, 1.921, 12.635], [4.979, 8.476, 10.376], [9.743, 1.208, 11.654], [6.359, 5.179, 12.822], [1.184, 6.047, 11.442], [7.983, 6.887, 11.634], [2.45, 4.68, 5.638], [6.457, 4.384, 7.869], [3.416, 8.642, 6.102], [3.221, 0.674, 7.28], [8.18, 5.875, 9.122], [1.993, 8.897, 6.897], [6.089, 3.212, 6.818], [1.221, 4.882, 12.546], [8.752, 9.887, 7.163], [2.376, 6.126, 6.332], [6.188, 8.374, 7.652], [5.011, 3.895, 5.815], [3.858, 1.449, 9.748], [6.547, 6.788, 12.429], [4.457, 1.016, 11.236], [9.232, 0.253, 5.863], [8.68, 5.723, 10.647], [9.336, 5.361, 15.034], [0.744, 7.982, 7.424], [3.233, 3.182, 7.633], [9.786, 8.64, 7.335], [1.13, 7.629, 8.951], [7.53, 5.58, 7.656], [8.826, 3.444, 6.442], [0.48, 1.343, 7.48], [0.002, 1.269, 5.921], [3.533, 9.895, 5.071], [5.392, 7.3, 11.408], [3.462, 3.5, 6.034], [7.404, 2.807, 5.97], [4.726, 8.61, 7.035], [8.807, 0.345, 8.482], [3.287, 2.171, 5.127], [1.251, 3.852, 17.65], [3.953, 1.818, 8.182], [9.144, 9.31, 15.007], [2.821, 0.724, 5.674], [6.726, 3.162, 14.338], [9.991, 2.781, 5.514], [4.638, 9.822, 11.229], [9.069, 2.975, 7.984], [1.114, 5.293, 16.866], [6.768, 6.92, 7.234], [9.789, 1.638, 8.541], [0.836, 6.633, 6.494], [6.474, 4.774, 14.449], [7.237, 9.408, 6.989], [1.47, 9.832, 13.472], [9.971, 1.836, 10.137], [4.412, 9.476, 14.583], [3.229, 7.18, 5.42], [1.272, 0.677, 5.16], [10.252, 6.053, 10.686], [8.491, 4.286, 11.333], [6.124, 8.64, 9.251], [8.867, 7.529, 17.253], [9.313, 5.308, 19.228], [6.08, 2.055, 18.512], [10.123, 5.378, 22.88], [2.066, 5.384, 22.919], [7.634, 3.636, 21.111], [2.42, 2.03, 17.65], [0.918, 0.128, 22.5], [10.447, 1.023, 14.972], [10.161, 3.627, 20.922], [2.067, 8.877, 22.919], [7.13, 0.829, 15.671], [4.868, 5.39, 22.861], [10.422, 0.095, 18.906], [3.499, 8.882, 21.384], [9.9, 3.424, 18.618], [4.836, 7.528, 15.125], [3.348, 7.119, 13.931], [4.869, 1.889, 22.862], [6.761, 10.035, 18.074], [10.16, 7.13, 20.923], [4.909, 7.134, 20.902], [8.886, 1.76, 19.287], [6.125, 5.405, 18.391], [8.751, 5.385, 21.407], [3.858, 0.253, 17.15], [8.751, 1.886, 21.406], [0.919, 7.13, 22.501], [7.636, 7.137, 21.111], [6.159, 0.138, 22.494], [4.868, 8.887, 22.858], [2.395, 8.967, 17.386], [0.92, 3.629, 22.501], [2.38, 0.13, 21.101], [4.908, 3.633, 20.906], [1.084, 8.898, 18.875], [3.374, 1.132, 12.458], [3.965, 3.359, 17.183], [6.161, 3.636, 22.494], [3.601, 1.827, 19.273], [3.97, 8.9, 19.122], [7.308, 5.387, 22.924], [0.869, 1.935, 19.019], [2.383, 3.633, 21.104], [10.124, 8.886, 22.878], [5.083, 0.257, 18.82], [3.725, 5.433, 19.245], [2.07, 1.879, 22.919], [9.504, 3.887, 14.316], [6.161, 7.137, 22.491], [9.334, 10.404, 17.162], [1.241, 6.572, 17.831], [4.869, 6.959, 18.56], [7.748, 8.928, 16.628], [9.085, 8.968, 19.39], [3.5, 1.882, 21.387], [7.311, 1.889, 22.929], [7.632, 0.139, 21.112], [5.077, 3.806, 18.784], [7.308, 8.889, 22.925], [3.499, 5.385, 21.386], [1.775, 1.223, 13.668], [2.38, 7.132, 21.1], [8.75, 8.888, 21.405], [8.866, 2.746, 16.862], [3.641, 7.422, 16.918], [0.99, 8.839, 15.91], [4.907, 0.136, 20.906], [10.128, 1.879, 22.875], [10.159, 0.126, 20.92], [10.043, 7.226, 18.787], [8.576, 2.111, 14.963], [3.072, 8.821, 13.038], [0.552, 2.004, 12.338], [10.018, 5.208, 16.502], [2.371, 5.814, 10.365], [7.064, 3.096, 12.111], [3.555, 4.087, 15.461], [6.091, 7.814, 16.788], [10.104, 3.777, 12.452], [7.703, 1.318, 17.73], [1.613, 6.262, 13.989], [2.022, 5.22, 15.561], [5.104, 5.248, 15.138], [10.076, 6.509, 14.189], [10.087, 8.576, 13.097], [7.724, 5.525, 15.156], [4.941, 0.894, 15.226], [1.285, 0.362, 17.136]]}, "structure_after_r2SCAN": {"cell_angstrom": [10.5, 10.5, 28.0], "elements": "Si O O O O O Si O O O O O Si Si O Si O O O Si O O O Si O Si Si Si O O Si Si O Si Si Si O O O Si Si O Si O O Si O O O O O Si O Si O O O O Si O Si O Si O O O O O O O O O O O O O O O Hf Hf O O O O O Hf Hf Hf Hf O O O O O O O Hf O Hf Hf O Hf O Hf Hf O O O O O Hf O O O O O O Hf O O O Hf O O Hf Hf O Hf O O Hf O Hf Hf O Hf O O O O O O Hf Hf Mg O O O Mg Mg O Mg Mg Mg O O O Y O Y O", "tags": "11011111001111111000010010000111011000100000100000101010101000101110011111122212122121211121221121222221222111211212211212111112221221221112221111111111111111111", "positions_angstrom": [[10.58, 10.014, 15.761], [3.017, 2.028, 15.119], [5.498, 1.942, 7.64], [6.637, 7.58, 13.786], [9.789, 10.056, 11.599], [3.656, 7.995, 9.698], [2.594, 6.902, 9.205], [1.473, 7.369, 12.161], [8.62, 5.064, 6.541], [3.021, 6.167, 7.847], [5.945, 1.75, 11.387], [8.744, 1.828, 12.574], [5.029, 8.474, 10.378], [9.87, 1.124, 11.595], [6.468, 5.182, 12.747], [1.279, 5.95, 11.39], [8.112, 6.868, 11.59], [2.45, 4.68, 5.638], [6.457, 4.384, 7.869], [3.416, 8.642, 6.102], [3.221, 0.674, 7.28], [8.215, 5.863, 9.105], [1.993, 8.897, 6.897], [6.089, 3.212, 6.818], [1.336, 4.779, 12.476], [8.752, 9.887, 7.163], [2.376, 6.126, 6.332], [6.188, 8.374, 7.652], [5.011, 3.895, 5.815], [3.864, 1.447, 9.75], [6.683, 6.789, 12.399], [4.571, 1.019, 11.195], [9.232, 0.253, 5.863], [8.766, 5.68, 10.61], [9.47, 5.264, 14.934], [0.744, 7.982, 7.424], [3.233, 3.182, 7.633], [9.786, 8.64, 7.335], [1.161, 7.641, 8.952], [7.53, 5.58, 7.656], [8.826, 3.444, 6.442], [0.48, 1.343, 7.48], [0.002, 1.269, 5.921], [3.533, 9.895, 5.071], [5.508, 7.334, 11.415], [3.462, 3.5, 6.034], [7.404, 2.807, 5.97], [4.726, 8.61, 7.035], [8.807, 0.345, 8.482], [3.287, 2.171, 5.127], [1.422, 3.779, 17.548], [3.953, 1.818, 8.182], [9.313, 9.258, 14.855], [2.821, 0.724, 5.674], [6.85, 3.093, 14.185], [9.991, 2.781, 5.514], [4.654, 9.82, 11.214], [9.069, 2.975, 7.984], [1.266, 5.204, 16.753], [6.768, 6.92, 7.234], [9.789, 1.638, 8.541], [0.836, 6.633, 6.494], [6.61, 4.701, 14.345], [7.237, 9.408, 6.989], [1.654, 9.795, 13.284], [10.033, 1.834, 10.113], [4.52, 9.364, 14.494], [3.229, 7.18, 5.42], [1.272, 0.677, 5.16], [10.349, 5.966, 10.627], [8.578, 4.236, 11.279], [6.151, 8.658, 9.242], [9.044, 7.474, 17.072], [9.475, 5.221, 19.086], [6.245, 1.959, 18.389], [10.301, 5.285, 22.733], [2.244, 5.291, 22.772], [7.812, 3.543, 20.964], [2.583, 1.936, 17.486], [1.096, 0.035, 22.353], [10.602, 0.946, 14.847], [10.339, 3.534, 20.776], [2.245, 8.784, 22.772], [7.249, 0.738, 15.518], [5.046, 5.297, 22.714], [10.568, 0.005, 18.759], [3.677, 8.789, 21.238], [10.065, 3.332, 18.479], [4.963, 7.424, 15.052], [3.504, 6.993, 13.828], [5.047, 1.796, 22.716], [6.904, 9.94, 17.913], [10.338, 7.037, 20.776], [5.087, 7.041, 20.756], [9.052, 1.664, 19.142], [6.293, 5.309, 18.268], [8.929, 5.292, 21.26], [3.999, 0.153, 17.014], [8.929, 1.792, 21.26], [1.097, 7.037, 22.355], [7.814, 7.044, 20.965], [6.337, 0.045, 22.348], [5.046, 8.794, 22.712], [2.543, 8.865, 17.252], [1.098, 3.536, 22.355], [2.558, 0.037, 20.954], [5.086, 3.54, 20.759], [1.235, 8.813, 18.731], [3.628, 1.247, 12.514], [4.134, 3.271, 17.054], [6.339, 3.544, 22.347], [3.763, 1.733, 19.123], [4.119, 8.808, 18.987], [7.486, 5.294, 22.777], [1.029, 1.834, 18.851], [2.561, 3.54, 20.957], [10.302, 8.793, 22.732], [5.235, 0.167, 18.674], [3.89, 5.339, 19.098], [2.248, 1.786, 22.772], [9.636, 3.794, 14.212], [6.339, 7.044, 22.344], [9.473, 10.305, 17.016], [1.391, 6.505, 17.684], [5.04, 6.862, 18.443], [7.882, 8.839, 16.451], [9.234, 8.877, 19.24], [3.678, 1.789, 21.24], [7.489, 1.796, 22.782], [7.81, 0.046, 20.966], [5.246, 3.712, 18.648], [7.486, 8.796, 22.778], [3.677, 5.292, 21.24], [1.904, 1.164, 13.587], [2.558, 7.04, 20.953], [8.928, 8.795, 21.258], [9.026, 2.638, 16.725], [3.788, 7.316, 16.798], [1.16, 8.745, 15.729], [5.085, 0.042, 20.759], [10.306, 1.786, 22.728], [10.337, 0.033, 20.773], [10.182, 7.14, 18.633], [8.719, 2.005, 14.847], [3.203, 8.693, 12.966], [0.691, 1.921, 12.247], [10.168, 5.107, 16.395], [2.448, 5.748, 10.301], [7.196, 3.005, 12.032], [3.701, 4.003, 15.35], [6.248, 7.695, 16.693], [10.216, 3.697, 12.349], [7.855, 1.216, 17.601], [1.746, 6.184, 13.91], [2.158, 5.113, 15.441], [5.247, 5.17, 15.053], [10.193, 6.418, 14.084], [10.213, 8.492, 12.988], [7.861, 5.421, 15.074], [5.052, 0.798, 15.07], [1.41, 0.248, 16.974]]}, "run_times": ["melt and quench of 2 cells with the learned potential PET-MAD, 64 runs (161 atoms): 2,203 to 5,291 s each on 4 vCPUs (AMD EPYC, Intel Xeon).", "r²SCAN relaxation, 128 runs (161 atoms): 107 to 1,640 s each on 16 vCPUs (AMD EPYC, Intel Xeon).", "HSE06 single point, 4 runs (161 atoms): 355 to 599 s each on 16 vCPUs (AMD EPYC)."]}